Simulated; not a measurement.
{"formula": "Ag2MgGaF7", "space_group": "Imma", "property": "surface energy and band edges", "of": {"face": "(0 1 1)", "terminations": ["half a plane of F, with F at 0.39 Å beneath it as cut", "half a plane of F, with F at 1.31 Å beneath it as cut"]}, "method": {"name": "r²SCAN on a slab", "program": "dft"}, "notes": ["The cut leaves half of one plane on each side, and a face that ends in a whole plane can have very different values.", "The cut breaks 9.7 Ag–F (2.36 to 2.61 Å), 3.2 Mg–F (1.98 Å) and 1.1 Ga–F (1.88 Å) bonds per nm², besides 7.6 Ag–F (2.81 to 2.88 Å) contacts, for the two new faces together.", "The slab's two sides differ, so its energy and stress are their means, and any pair of numbers is in the order of the terminations.", "The slab is bare and stoichiometric. A learned potential (PET-OMat) chose its cut.", "The remaining notes are on the crystal's structure and ground state.", "r²SCAN puts Cu's and Ag's filled d levels too high, so such a compound's gap is typically 1 to 2 eV too narrow, and can close."], "caution": "Some of these results are doubtful; see the notes after them.", "values": {"mean_surface_energy_J_per_m2": null, "ionisation_energy_eV": null, "electron_affinity_eV": null}, "structure": {"cell": {"a": 7.255, "b": 10.188, "c": 7.671}, "sites": [["Ag", "4a", 0, 0, 0], ["Ag", "4c", 0.25, 0.25, 0.25], ["Mg", "4d", 0.25, 0.25, 0.75], ["Ga", "4b", 0, 0, 0.5], ["F", "4e", 0, 0.25, 0.8454], ["F", "8h", 0, 0.0919, 0.2831], ["F", "16j", 0.1882, 0.1141, 0.5744]], "relaxed_in": "r²SCAN", "starting_structure": "a calculated one from the Materials Cloud three-dimensional crystals database, as copied in the data set Massive Atomic Diversity", "slab": {"atoms": 132, "thickness_A": 18.4, "surface_cell": {"a": 7.34, "b": 12.61, "gamma": 89.3}}}, "ground_state": {"method": "r²SCAN", "program": "dft", "energy_above_hull_meV_per_atom": 0, "magnetic_order": "none"}, "notes_on_the_results": {"notes": ["As cut, the slab has an electric field inside, from a polar cut or from charge that passes between its sides, and it wasn't relaxed. Another termination of this face needn't have one. Such a field tilts a slab's levels, and makes its energy depend on its thickness. So its figures are unreliable, and none is given as a value."], "on_the_method": {"known_error": "None applies, since it gives no value."}}, "run_times": {"this_property": ["The learned potential PET-OMat, first guess at the structure, which DFT may not use (22 atoms): 13 s on 4 vCPUs (AMD EPYC).", "The learned potential PET-OMat, screening and relaxations of candidate slabs, 4 runs (at most 128 atoms): from 2.4 min (1 face) to 13 min (13 faces) on 16 vCPUs (AMD EPYC), summing to 23 min.", "r²SCAN single point, 20 runs: from 11 s (44 atoms, 24 k-points) to 10 min (132 atoms, 40 k-points, cell with vacuum) on 16 vCPUs (AMD EPYC), summing to 47 min.", "r²SCAN single point, 2 runs (22 atoms): 15 s (45 k-points) and 34 s (90 k-points) on 4 vCPUs (AMD EPYC).", "r²SCAN relaxation in a fixed cell, 4 runs (cell with vacuum): from 75 s (88 atoms, 6 k-points, 8 steps) to 3.5 min (132 atoms, 6 k-points, 8 steps) on 16 vCPUs (AMD EPYC), summing to 8.8 min.", "r²SCAN single point with band energies, 2 runs (cell with vacuum): 3.8 min (132 atoms, 6 k-points, bands at 17 k-points) and 7.9 min (176 atoms, 9 k-points, bands at 15 k-points) on 16 vCPUs (AMD EPYC).", "r²SCAN single point with band energies, 2 runs (22 atoms, bands at 1 k-point): 11 s (3×3×3 k-mesh) and 13 s (45 k-points) on 4 vCPUs (AMD EPYC).", "HSE06 single point with band energies (22 atoms, 45 k-points, bands at 1 k-point): 37 s on 16 vCPUs (AMD EPYC).", "HSE06 single point, 2 runs (2 k-points, cell with vacuum): 2.1 min (88 atoms) and 2.2 min (110 atoms) on 16 vCPUs (AMD EPYC).", "Together these used 26 vCPU-hours.", "These runs were for 6 cuts of its faces together."]}}